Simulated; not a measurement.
{"formula": "BaCaMgBi2", "space_group": "Cmc2_1", "property": "Bader charges", "method": {"name": "r²SCAN+rVV10, with Bader's analysis of the density", "program": "our DFT code", "known_error": "In our tests on over 100 crystals, our DFT code's and VASP's mean charges of an element differed by 0.01 e in the median, and by about 0.3 e at most, in perchlorates, where our DFT code's match a calculation with all the electrons."}, "notes": ["A Bader charge is not an oxidation state: in a salt it's usually smaller, and in an alloy it also counts how the atoms share the space.", "Our own script averages the atoms' charges, and gives any maximum of the density on a bond between two like atoms of a non-metal or metalloid to those atoms.", "The values leave out spin–orbit coupling.", "The remaining notes are on the crystal's structure and ground state.", "Without spin–orbit coupling, the gap in r²SCAN+rVV10 of a compound of Pb, Bi or Po can be far wider than the real one, as it is in PbTe and Bi₂Te₃.", "With spin–orbit coupling a gap in r²SCAN+rVV10 is usually too narrow, so it needn't be nearer the real one than the gap without."], "values": {"mean_charges_e": {"Ba": 1.31, "Ca": 1.37, "Mg": 1.47, "Bi": -2.07}, "mean_basin_volumes_Å3": {"Ba": 31.5, "Ca": 15.8, "Mg": 8.7, "Bi": 58.5}}, "structure": {"cell": {"a": 4.859, "b": 18.966, "c": 7.509}, "sites": [["Ba", "4a", 0, 0.1978, 0], ["Ca", "4a", 0, 0.0195, 0.2917], ["Mg", "4a", 0, 0.4067, 0.1185], ["Bi", "4a", 0, 0.1655, 0.5151], ["Bi", "4a", 0, 0.4406, 0.5102]], "relaxed_in": "r²SCAN+rVV10", "starting_structure": "a calculated one from the Open Quantum Materials Database"}, "ground_state": {"method": "r²SCAN+rVV10", "program": "our DFT code", "energy_above_hull_meV_per_atom": 0, "magnetic_order": "none"}, "run_times": {"this_property": ["Our DFT code, r²SCAN+rVV10 single point with Bader charges (10 atoms, 144 k-points): 37 s on 4 vCPUs (AMD EPYC)."]}}